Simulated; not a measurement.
{"formula": "GdScS3", "space_group": "Pnma", "property": "a lanthanide's 4f levels, the gap with them, and whether a valence holds", "method": {"name": "r²SCAN+U on the 4f shell, starting from the crystal as relaxed in r²SCAN", "program": "our DFT code", "settings": {"U": 5, "valence": 3}, "run_in": "r²SCAN+U, with Gd³⁺ and U = 5 eV", "in_general": "The crystal is recalculated, unmoved, with U on the 4f electrons, their spins usually parallel, without spin–orbit coupling or multiplets. Gaps are mostly too narrow: at U = 5 eV, EuO gets 0.3 eV in its measured cell, against 0.9 measured (Steeneken, arXiv:1203.6771), and less if relaxed without U. Trivalent ions' 4f levels lie 1.5 to 2.5 eV too low against anions' states, which widens Ce³⁺'s gaps. Our DFT code or VASP gives the states and their weights on the 4f shell, and our own scripts steer the shell to its valence and read the levels from those weights.", "caveats": ["Against an anion's states this method often puts a trivalent ion's 4f levels 1.5 to 2.5 eV too low, as measured gaps show.", "The U of 5 eV was chosen here among published values, partly by the measured gaps of the lanthanides' sesquioxides, which may have included this crystal."]}, "values": {"band_gap_with_the_4f_electrons_by_r²SCAN+U_in_eV": 2.05, "position_of_the_highest_filled_4f_level_by_r²SCAN+U_in_eV": -7.4, "position_of_the_lowest_empty_4f_level_by_r²SCAN+U_in_eV": 4.6, "whether_the_4f_shell_keeps_its_valence_in_r²SCAN+U": true}, "structure": {"cell": {"a": 7.055, "b": 9.525, "c": 6.418}, "sites": [["Gd", "4c", 0.0993, 0.25, 0.4611], ["Sc", "4a", 0, 0, 0], ["S", "4c", 0.4549, 0.25, 0.6396], ["S", "8d", 0.1855, 0.5681, 0.6769]], "relaxed_in": "r²SCAN", "starting_structure": "a measured one from the Crystallography Open Database"}, "notes_on_the_results": {"notes": ["4f levels: our DFT code calculated the crystal again in r²SCAN+U, with U − J = 5 eV on Gd's 4f electrons, which are in the valence, without spin–orbit coupling and without moving an atom. It started Gd as Gd³⁺, 4f⁷, with all 4f spins parallel.", "The shell keeps that count. Its empty orbitals take 0.03 electrons more, by mixing with the neighbours' states.", "The highest filled 4f level is centred 7.4 eV below the top of the filled states that are less than half 4f, and the lowest empty one 4.6 eV above that top. Against an anion's states this method often puts a trivalent ion's 4f levels 1.5 to 2.5 eV too low, as measured gaps show.", "Band gap with the 4f electrons: 2.05 eV, from states that are 0% 4f to states that are 0% 4f.", "The spin moment on Gd is 7.01 μB, and the net spin moment 7.00 μB per formula unit."]}, "run_times": {"this_calculation": ["Our DFT code, r²SCAN+U ground state and band edges (20 atoms, 18 k-points, spin-polarised): 64 s on 16 vCPUs (AMD EPYC)."]}}